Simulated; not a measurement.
{"formula": "YTaO4", "space_group": "P2_1/c", "property": "refractive index and optical absorption", "method": {"name": "r²SCAN by independent particles, moved to HSE06's gap, without excitons, local fields, phonons or spin–orbit coupling", "program": "dft", "known_error": "In our tests on 54 crystals with direct gaps over 1.2 eV, it missed the refractive index measured below the gap by 3% on average, while Abbe numbers were about a quarter too high, and absorption near the edge was often only half the measured."}, "notes": ["The onsets share the error of HSE06's gap. In our tests on 35 oxides of early transition metals to which it gave over 4 eV, HSE06's gap was always wider than the measured one, mostly an edge of absorption, by 1.0 eV on average.", "The remaining notes are on the crystal's structure and ground state.", "In a wide-gap oxide of Ti, V, Nb, Ta, Mo or W, the gap in r²SCAN is typically 0 to 15% below the measured edge of absorption, by our tests."], "caution": "The crystal's structure or ground state is in some doubt; see the notes after the results.", "structure": {"cell": {"a": 5.847, "b": 4.958, "c": 5.769, "beta": 110.11}, "sites": [["Y", "2a", 0, 0, 0], ["Ta", "2d", 0.5, 0, 0.5], ["O", "4e", 0.1766, 0.1584, 0.3821], ["O", "4e", 0.3793, 0.715, 0.6844]], "relaxed_in": "r²SCAN", "starting_structure": "a calculated one from the Alexandria database"}, "values": {"refractive_index_at_long_wavelengths": 2.05, "electronic_permittivity": 4.21, "refractive_index_at_589_nm": 2.1, "refractive_index_at_589_nm_by_polarisation": {"along b": 2.06, "at 32° from c": 2.06, "at 52° from a": 2.17}, "birefringence_at_long_wavelengths": 0.105, "birefringence_at_589_nm": 0.11, "abbe_number": 32, "onset_of_direct_absorption_at_1_per_μm_eV": 4.96, "onset_above_band_gap_eV": 0.66, "onset_of_direct_absorption_at_10_per_μm_eV": 5.27, "direct_absorption_at_589_nm_per_μm": 0, "efficiency_of_an_ideal_solar_cell_0.5_μm_thick_by_direct_absorption_percent": 0.0}, "ground_state": {"method": "r²SCAN", "program": "dft", "energy_above_hull_meV_per_atom": 83, "magnetic_order": "none"}, "notes_on_the_results": {"notes": ["Every transition is moved up by 1.03 eV, which makes the least direct gap 4.30 eV, as in HSE06. That is also its band gap.", "The transition across r²SCAN's least direct gap, at Γ, is forbidden or nearly so: its Kane energy 2|p|²/m is under 0.01 eV. The first transition at that point whose mean Kane energy is 1 eV or more lies 0.93 eV higher.", "Direct absorption that is under 1 per μm, but can still matter in a thick piece, begins at the least direct gap of 4.30 eV.", "Some polarisation reaches 1 per μm at 4.83 eV, and at 5.24 eV all of them do, a spread of 0.41 eV. The first polarisation lies along b and the last nearly perpendicular to the bc plane, 90° apart.", "Up to 11 eV, the mean ε₂, smoothed by 0.1 eV, has a peak of 6.9 at 6.8 eV.", "The remaining notes are on the crystal's structure and ground state.", "The crystal lies 83 meV per atom above another structure of this formula, a measured one (COD 1535553) in space group P2/c."]}, "run_times": {"this_property": ["HSE06 single point with band energies (12 atoms, 36 k-points, bands at 3 k-points): 10 s on 16 vCPUs (AMD EPYC).", "r²SCAN single point with independent-particle optics (12 atoms, 96 k-points, 24-point k-mesh for the optics, 103 bands, k·p interpolation between the k-points): 47 s on 4 vCPUs (AMD EPYC).", "r²SCAN single point with independent-particle optics (12 atoms, 96 k-points, 1 k-point for the optics, 39 empty bands): 14 s on 4 vCPUs (AMD EPYC).", "Together these used 6.7 vCPU-minutes."]}}